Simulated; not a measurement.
{"material": "amorphous Si₄₉Al₂₅B₁₄Ti₁₂ oxide", "family": "silicate glasses and oxynitrides", "design": {"base": "Si", "second": "Al", "second_percent": 25, "third": "Ti", "third_percent": 12, "fourth": "B", "fourth_percent": 14, "nitrogen": 0}, "nominal_atomic_percent": {"Al": 8.91, "B": 4.99, "O": 64.35, "Si": 17.47, "Ti": 4.28}, "method": "One cell of this glass, which learned potentials quenched from the melt and DFT then relaxed. One cell's values scatter about the glass's. Springs kept the hot anions from pairing. So fast a quench leaves more disorder than a real glass has, and the composition may really crystallise or unmix. VASP then calculated the cells in r²SCAN+rVV10 at one k-point, without spin. A cell counts as relaxed if no force is over 0.15 eV/Å. A learned potential proposes how the ions follow a strain or a field, and directions in which it slides are pinned. That can leave one cell's modulus a fifth too high. The moduli are Voigt's averages, an upper bound. Neighbours are counted within 1.32 times the cation's usual distance to its three nearest anions, and their means are over the cations. The mean bond length averages each kind of bond's median. The formation energy is from the elements' crystals and molecules, whose runs had their own cutoff and k-meshes, with no correction. The electrons' responses are plain r²SCAN's. The spectrum is of independent electrons on a finer mesh, with the empty bands raised by HSE06's shift. Tauc's line is fitted where α is 30,000 to 100,000 per cm, and no gap is given where it ends well below the cells' lowest transitions. The index is at 633 nm, from ε∞ in a finite field, with that spectrum's dispersion.", "check_against_measurements": {"summary": "Against measurements on dense films and bulk glasses of oxides and oxynitrides, this method's mean error, and its root-mean-square error in a change, were: density 1% low and 5% (45 cases); Young's modulus 18% low and 21% (29 cases); index 1% high and 3% (34 cases); dielectric constant κ 3% low and 37% (76 cases); Tauc gap 13% low and 23% (31 cases, and 1 with no value). Over amorphous materials of all sorts, they were 1% high and 2% for 50 bond lengths, and 1% high and 13% for 53 coordination numbers. No formation energy or thermal conductivity was compared.", "properties": {"density": {"bar": "met", "least_change_taken_as_resolved": "12%"}, "Young's modulus": {"bar": "missed, with an error in a change of 21% (23% among films), against a bar of 11% and 64% for predicting no change", "least_change_taken_as_resolved": "26%"}, "refractive index": {"bar": "missed, with an error in a change of 4.1% among films, against a bar of 3.5% and 19% for predicting no change", "least_change_taken_as_resolved": "7%"}, "dielectric constant κ": {"bar": "missed, with an error in a change of 37% (45% among films), against a bar of 15% and 90% for predicting no change", "least_change_taken_as_resolved": "57%"}, "Tauc gap": {"bar": "missed, with an error in a change of 23%, against a bar of 9% and 39% for predicting no change", "least_change_taken_as_resolved": "26%"}, "mean bond length": {"bar": "missed, with an error in a change of 2.7% among films, against a bar of 2% and 22% for predicting no change", "least_change_taken_as_resolved": "4%"}, "mean coordination number": {"bar": "missed, with an error in a change of 13% (15% among films), against a bar of 10% and 69% for predicting no change", "least_change_taken_as_resolved": "17%"}}}, "atoms_in_the_cell": {"Al": 9, "B": 5, "O": 65, "Si": 17, "Ti": 5}, "density_g_per_cm3": 2.821, "youngs_modulus_gpa": 78.929, "mean_coordination": 4.083, "mean_bond_length_angstrom": 1.688, "formation_energy_ev_per_atom": -2.991, "static_dielectric_constant": 7.786, "refractive_index": 1.673, "tauc_gap_ev": 4.701, "bulk_modulus_gpa": 65.93, "shear_modulus_gpa": 30.346, "electronic_dielectric_constant": 2.74, "hse06_gap_between_levels_at_gamma_ev": 4.276, "failures": [], "structure_from_the_learned_potential": {"cubic_cell_side_angstrom": 10.676, "positions_angstrom": {"Al": [[10.498, 8.899, 2.945], [3.758, 5.143, 3.779], [4.817, 4.89, 6.92], [7.436, 1.579, 10.613], [1.26, 1.273, 2.554], [2.599, 3.757, 0.925], [7.811, 9.41, 9.273], [5.649, 7.129, 0.436], [6.887, 0.637, 3.495]], "B": [[9.875, 0.628, 0.474], [6.244, 9.928, 0.805], [10.2, 5.767, 1.335], [1.56, 7.865, 8.599], [4.639, 1.994, 10.444]], "O": [[4.557, 0.873, 9.641], [0.868, 1.919, 4.401], [0.691, 5.62, 2.111], [3.507, 1.986, 5.091], [3.507, 9.996, 7.72], [5.684, 6.419, 6.797], [6.449, 10.455, 2.018], [1.879, 4.942, 10.445], [8.342, 10.421, 7.663], [10.377, 7.817, 4.261], [0.729, 7.905, 9.689], [8.324, 1.644, 3.445], [10.535, 5.473, 8.531], [7.138, 10.363, 4.961], [3.545, 2.707, 10.67], [9.967, 4.944, 0.296], [5.857, 5.316, 0.671], [5.535, 1.877, 3.391], [7.977, 6.595, 4.239], [6.723, 8.63, 8.161], [6.878, 7.259, 1.979], [7.938, 1.861, 6.437], [0.661, 10.38, 3.479], [1.758, 4.425, 4.083], [7.665, 3.856, 4.797], [5.417, 6.809, 9.316], [6.019, 3.659, 6.883], [7.947, 6.342, 8.242], [1.629, 10.666, 5.985], [8.498, 8.405, 6.049], [5.586, 5.387, 3.421], [9.712, 10.653, 5.467], [6.978, 10.544, 10.391], [7.475, 3.814, 2.198], [2.742, 7.198, 8.597], [3.117, 6.739, 3.367], [2.99, 1.208, 2.605], [5.866, 2.381, 0.363], [1.242, 8.644, 7.528], [0.469, 0.538, 1.076], [8.955, 9.141, 2.162], [9.355, 6.705, 1.721], [3.731, 6.727, 0.325], [5.622, 7.856, 4.196], [3.935, 4.916, 8.468], [9.783, 10.274, 10.162], [2.452, 9.926, 10.165], [9.739, 6.175, 6.197], [3.743, 4.214, 2.226], [3.715, 4.629, 5.511], [0.932, 8.417, 1.6], [3.424, 8.857, 2.218], [1.203, 3.055, 1.899], [5.505, 8.861, 0.475], [4.399, 10.373, 4.25], [8.052, 8.086, 10.491], [8.672, 4.076, 7.246], [9.817, 3.904, 3.363], [7.979, 2.022, 9.052], [3.033, 8.45, 5.565], [2.076, 1.264, 8.649], [1.48, 3.188, 7.01], [0.406, 3.073, 9.484], [10.284, 1.467, 7.672], [8.957, 1.514, 0.799]], "Si": [[8.328, 7.893, 1.373], [2.399, 9.417, 6.67], [8.327, 3.228, 3.459], [3.798, 6.238, 9.35], [9.202, 5.55, 7.587], [6.491, 7.074, 8.008], [6.54, 6.71, 3.552], [8.673, 1.39, 7.792], [3.205, 0.195, 9.05], [9.175, 7.252, 5.145], [0.907, 2.243, 8.203], [7.481, 3.415, 6.334], [0.472, 0.417, 4.961], [8.302, 9.997, 5.967], [0.636, 4.204, 2.947], [0.402, 4.648, 9.818], [4.106, 1.218, 3.755]], "Ti": [[0.797, 9.448, 0.002], [5.734, 4.004, 1.757], [4.023, 8.639, 4.042], [2.303, 3.218, 5.427], [2.608, 7.424, 1.761]]}}, "structure_relaxed_by_dft": {"cubic_cell_side_angstrom": 10.653, "positions_angstrom": {"Al": [[10.496, 8.888, 2.934], [3.733, 5.13, 3.754], [4.807, 4.888, 6.905], [7.398, 1.593, 10.592], [1.276, 1.266, 2.528], [2.596, 3.762, 0.916], [7.813, 9.415, 9.255], [5.696, 7.151, 0.404], [6.895, 0.632, 3.486]], "B": [[9.832, 0.625, 0.471], [6.209, 9.926, 0.802], [10.162, 5.752, 1.332], [1.509, 7.825, 8.583], [4.602, 1.982, 10.425]], "O": [[4.522, 0.836, 9.649], [0.885, 1.929, 4.39], [0.667, 5.606, 2.115], [3.517, 1.988, 5.09], [3.49, 9.928, 7.714], [5.696, 6.404, 6.763], [6.439, 10.441, 2.017], [1.873, 4.957, 10.439], [8.348, 10.403, 7.645], [10.373, 7.791, 4.233], [0.657, 7.852, 9.668], [8.337, 1.634, 3.449], [10.531, 5.436, 8.497], [7.124, 10.33, 4.948], [3.507, 2.703, 10.623], [9.933, 4.931, 0.286], [5.91, 5.34, 0.637], [5.549, 1.861, 3.406], [7.97, 6.572, 4.229], [6.734, 8.635, 8.126], [6.845, 7.286, 2.002], [7.907, 1.848, 6.416], [0.683, 10.362, 3.465], [1.795, 4.418, 4.051], [7.622, 3.849, 4.781], [5.416, 6.831, 9.271], [5.983, 3.634, 6.876], [7.954, 6.347, 8.221], [1.636, 10.638, 5.97], [8.508, 8.382, 6.036], [5.577, 5.376, 3.395], [9.698, 10.636, 5.444], [6.951, 10.535, 10.363], [7.47, 3.787, 2.176], [2.708, 7.187, 8.601], [3.126, 6.738, 3.322], [3.008, 1.212, 2.598], [5.829, 2.383, 0.357], [1.197, 8.617, 7.515], [0.454, 0.526, 1.061], [8.96, 9.142, 2.142], [9.302, 6.686, 1.709], [3.759, 6.723, 0.327], [5.613, 7.834, 4.236], [3.935, 4.925, 8.454], [9.719, 10.238, 10.131], [2.426, 9.827, 10.155], [9.733, 6.144, 6.172], [3.758, 4.211, 2.195], [3.715, 4.635, 5.492], [0.939, 8.392, 1.594], [3.428, 8.906, 2.249], [1.208, 3.046, 1.89], [5.451, 8.868, 0.477], [4.376, 10.343, 4.286], [7.96, 8.068, 10.483], [8.637, 4.063, 7.228], [9.802, 3.898, 3.388], [7.954, 2.026, 9.032], [2.979, 8.38, 5.552], [2.036, 1.192, 8.661], [1.519, 3.174, 7.032], [0.425, 3.054, 9.494], [10.261, 1.486, 7.647], [8.918, 1.516, 0.799]], "Si": [[8.295, 7.889, 1.385], [2.373, 9.37, 6.658], [8.312, 3.221, 3.457], [3.803, 6.256, 9.329], [9.193, 5.53, 7.566], [6.498, 7.078, 7.972], [6.524, 6.702, 3.56], [8.653, 1.398, 7.773], [3.185, 0.138, 9.052], [9.175, 7.228, 5.127], [0.917, 2.225, 8.206], [7.444, 3.402, 6.318], [0.483, 0.427, 4.946], [8.292, 9.973, 5.957], [0.638, 4.191, 2.946], [0.407, 4.636, 9.803], [4.115, 1.206, 3.762]], "Ti": [[0.751, 9.393, 10.645], [5.739, 4.036, 1.727], [4.011, 8.611, 4.064], [2.315, 3.217, 5.43], [2.65, 7.468, 1.736]]}}, "run_times": ["melt and quench on the learned potential PET-MAD-S 1.6 (with VASP's single points, to correct its pressure), 6 runs (98 to 101 atoms): 5,877 to 10,572 s each on 4 vCPUs (AMD EPYC).", "r²SCAN+rVV10 relaxation in VASP, 6 runs (98 to 101 atoms): 360 to 773 s each on 16 vCPUs (AMD EPYC, Intel Xeon).", "r²SCAN response to a field in VASP, 4 runs (98 to 101 atoms): 875 to 1,583 s each on 16 vCPUs (AMD EPYC, Intel Xeon).", "r²SCAN response to a field in VASP (again, by damped steps, as the Born charges had missed their sum rule), 2 runs (98 to 101 atoms): 1,061 to 3,151 s each on 16 vCPUs (AMD EPYC, Intel Xeon).", "r²SCAN+rVV10 force constants in VASP, 4 runs (98 to 101 atoms): 492 to 804 s each on 16 vCPUs (AMD EPYC, Intel Xeon).", "r²SCAN+rVV10 elastic constants in VASP, 6 runs (98 to 101 atoms): 888 to 1,480 s each on 16 vCPUs (AMD EPYC, Intel Xeon).", "HSE06 levels in VASP, 4 runs (98 to 101 atoms): 158 to 290 s each on 16 vCPUs (AMD EPYC, Intel Xeon).", "r²SCAN optical spectrum in VASP, 4 runs (98 to 101 atoms): 523 to 1,262 s each on 16 vCPUs (AMD EPYC, Intel Xeon)."]}